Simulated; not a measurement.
{"formula": "La2Rh3AuGa4", "space_group": "P-4m2", "property": "electric field gradients and quadrupole couplings", "method": {"name": "r²SCAN", "program": "dft", "known_error": "These runs use's own PAW data, which differ from the ground state's."}, "notes": ["The gradients are for atoms at rest. Vzz is the tensor's principal value of largest size. A coupling is the size of eQVzz/h, for the isotope's tabulated quadrupole moment Q (Stone, IAEA, INDC(NDS)-0833, 2021). A site's number counts its element's sites in the structure's order.", "Spin–orbit coupling is left out, which can move the gradients at and beside Au. In our tests it moved some heavy elements' by next to nothing, and Bi's in Bi₂Se₃ by over half."], "values": {"sites": {"La": {"Vzz_1e21_V_per_m2": 2.91, "asymmetry": 0.06, "isotope": "139La", "quadrupole_coupling_size_MHz": 14.5, "highest_NQR_line_MHz": 3.1}, "Rh1": {"Vzz_1e21_V_per_m2": 1.66, "asymmetry": 0.0}, "Rh2": {"Vzz_1e21_V_per_m2": -4.99, "asymmetry": 0.1}, "Au": {"Vzz_1e21_V_per_m2": 12.5, "asymmetry": 0.0, "Vzz_axis": "along c", "isotope": "197Au", "quadrupole_coupling_size_MHz": 165, "highest_NQR_line_MHz": 82.5}, "Ga1": {"Vzz_1e21_V_per_m2": -1.72, "asymmetry": 0.0, "isotope": "69Ga", "quadrupole_coupling_size_MHz": 7.11, "highest_NQR_line_MHz": 3.56}, "Ga2": {"Vzz_1e21_V_per_m2": -1.47, "asymmetry": 0.0, "isotope": "69Ga", "quadrupole_coupling_size_MHz": 6.06, "highest_NQR_line_MHz": 3.03}, "Ga3": {"Vzz_1e21_V_per_m2": -4.04, "asymmetry": 0.53, "isotope": "69Ga", "quadrupole_coupling_size_MHz": 16.7, "highest_NQR_line_MHz": 8.73}}}, "structure": {"cell": {"a": 4.315, "c": 10.351}, "sites": [["La", "2g", 0, 0.5, 0.2526], ["Rh", "1a", 0, 0, 0], ["Rh", "2g", 0, 0.5, 0.6257], ["Au", "1b", 0.5, 0.5, 0], ["Ga", "1c", 0.5, 0.5, 0.5], ["Ga", "1d", 0, 0, 0.5], ["Ga", "2g", 0, 0.5, 0.8669]], "relaxed_in": "r²SCAN", "starting_structure": "a calculated one from the Alexandria database"}, "ground_state": {"method": "r²SCAN", "program": "dft", "energy_above_hull_meV_per_atom": 62, "magnetic_order": "none"}, "notes_on_the_results": {"notes": ["By Löwdin's projections in the DFT code, Au's d orbitals hold 9.53 electrons, and dxy + dx²−y² − (dxz + dyz)/2 − dz² is −0.01, with z along the axis of Vzz. These counts move charge from anions to cations, so they compare only between sites with like neighbours, and to about 0.03 electron. A positive imbalance makes Vzz more positive, but uneven p orbitals, which aren't counted, often outweigh it.", "The gradient at Au is less sure than the known error says. Those of linear gold(I) were 11 to 38% too small, and those of square-planar gold(III) up to 1.9 mm/s off, most of all where the measured one is near zero.", "At La, Rh1, Rh2, Ga1, Ga2 and Ga3, a coarser mesh of k-points may change the gradient by up to a quarter, or by 0.04 × 10²¹ V/m² where it is small."]}, "run_times": {"this_property": ["r²SCAN single point with electric field gradients (10 atoms, 2,000 k-points): 1.9 min on 4 vCPUs (Intel Xeon).", "r²SCAN single point with electric field gradients on a coarser k-mesh as a check (10 atoms, 968 k-points): 53 s on 4 vCPUs (Intel Xeon).", "r²SCAN single point (10 atoms, 432 k-points): 54 s on 4 vCPUs (AMD EPYC).", "Together these used 15 vCPU-minutes."]}}